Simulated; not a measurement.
{"formula": "Rb6Ag2O", "space_group": "P6_3mc", "property": "relaxed structure and formation energy", "method": {"name": "r²SCAN", "program": "dft", "known_error": "On alloys and other crystals with few anions or none in our tests, it missed measured formation enthalpies by 0.05 eV per atom and volumes by 1.5% on average. Its competing phases and elements may have used any of our builds. Put on one zero, their energies agreed within 0.13 meV per atom in nine of ten, but about one magnetic run in fifty ended in another state."}, "notes": ["A learned potential took the relaxation's first steps, and DFT finished it. No distortion of lower symmetry was looked for, except any that an order of spins or orbitals brings, so the crystal may be unstable against one.", "The hull is built from a list of measured and predicted phases of these elements, in the same method. Most of those were relaxed by a learned potential and then loosely by DFT, which in a few left the potential's cell as it was.", "In our tests the cohesive energies of 22 transition metals missed by 0.4 eV per atom on average, and a compound carries its elements' errors in proportion.", "The states at the Fermi level are averaged over about 0.1 eV.", "A label such as Rb1 counts that element's sites, in the structure's order.", "The formation energy is relative to bcc Rb, fcc Ag and O₂ molecules.", "Our list of phases has no other structure of this formula, so none was compared."], "values": {"formation_energy_eV_per_atom": -0.291, "energy_above_hull_meV_per_atom": 80, "cohesive_energy_eV_per_atom": 1.74, "band_gap_eV": 0.0, "states_at_fermi_level_per_eV_per_atom": 0.4, "unenhanced_sommerfeld_coefficient_mJ_per_K2_per_mol_of_atoms": 0.95, "density_g_per_cm3": 3.2, "volume_Å3_per_atom": 42.98, "magnetic_order": "none", "dimensions_of_bonding": 3, "is_polar": true, "nearest_neighbours_Å": {"Rb–O": 2.71, "Rb–Ag": 3.93}, "neighbours": {"Rb1": "1 O at 2.71 Å, 6 Rb (2 at 3.78, 2 at 3.97 and 2 at 4.15 Å) and 4 Ag (1 at 3.93, 2 at 4.06 and 1 at 4.38 Å)", "Rb2": "1 O at 2.71 Å, 4 Rb (2 at 3.76 and 2 at 3.78 Å) and 4 Ag (2 at 4.06, 1 at 4.07 and 1 at 4.18 Å)", "Ag1": "12 Rb (3 at 3.93, 6 at 4.06 and 3 at 4.38 Å)", "Ag2": "12 Rb (6 at 4.06, 3 at 4.07 and 3 at 4.18 Å) [anticuboctahedron]", "O": "6 Rb at 2.71 Å [ORb₆ octahedron, angles 88 to 94°]"}, "lowest_mixture_of_other_formulas": [{"formula": "Rb9O2", "space_group": "P2_1/m", "share_of_atoms": 0.611, "formation_energy_eV_per_atom": -0.607, "structure_is_from": "the Materials Project"}, {"formula": "Ag", "share_of_atoms": 0.222}, {"formula": "Rb", "share_of_atoms": 0.167}], "energy_above_that_mixture_meV_per_atom": 80}, "structure": {"cell": {"a": 8.118, "c": 13.556}, "sites": [["Rb", "6c", 0.1702, 0.8298, 0], ["Rb", "6c", 0.4878, 0.5122, 0.2248], ["Ag", "2a", 0, 0, 0.2296], ["Ag", "2b", "1/3", "2/3", 0.4883], ["O", "2b", "1/3", "2/3", 0.1058]], "relaxed_in": "r²SCAN", "before_relaxation": {"source": "a calculated one from the Alexandria database", "space_group": "P6_3mc", "cell": {"a": 8.265, "c": 13.772}, "sites": [["Rb", "6c", 0.1718, 0.8282, 0], ["Rb", "6c", 0.4881, 0.5119, 0.2256], ["Ag", "2a", 0, 0, 0.227], ["Ag", "2b", "1/3", "2/3", 0.4853], ["O", "2b", "1/3", "2/3", 0.1072]]}}, "notes_on_the_results": {"notes": ["The relaxed crystal is itself among the listed phases, one from Alexandria.", "No moments survive from a start with parallel spins."]}, "run_times": {"relaxation_and_ground_state": ["The learned potential PET-MAD, first guess at the structure, which DFT may not use (18 atoms): 10 s on 4 vCPUs (AMD EPYC).", "r²SCAN single point, 2 runs (18 atoms): 30 s (75 k-points, light settings) and 72 s (18 k-points, spin-polarised) on 4 vCPUs (Intel Xeon).", "r²SCAN single point (18 atoms, 75 k-points, spin-polarised, light settings): 18 s on 16 vCPUs (Intel Xeon).", "r²SCAN relaxation, 2 runs (18 atoms): 24 s (75 k-points, 5 steps) and 36 s (144 k-points, 2 steps) on 16 vCPUs (Intel Xeon).", "r²SCAN single point with band energies (18 atoms, 75 k-points, bands at 48 k-points): 44 s on 16 vCPUs (Intel Xeon).", "Together these used 40 vCPU-minutes."]}}